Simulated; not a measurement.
{"material": "amorphous Si₆₃La₃₇ oxide", "nominal_atomic_percent": {"La": 13.14, "O": 64.48, "Si": 22.38}, "how_its_cells_were_made": "The learned potential PET-MAD-S 1.6 cooled 6 melts of about 101 atoms (starting temperature 3700 to 4200 K) at 81 to 93 K/ps, with its pressure corrected to DFT's, to 45% of their starting temperature, and then to 300 K in a few ps. VASP, in r²SCAN+rVV10 without spin, then relaxed each glass's atoms and volume at 0 K. Springs kept the hot anions from pairing. So fast a quench leaves more disorder than a real glass has, and the composition may really crystallise or unmix.", "cell": "Number 1 of 6. One cell's values scatter about the glass's.", "atoms_in_the_cell": {"La": 14, "O": 67, "Si": 23}, "structure": {"method": "A learned potential's quench, last relaxed in r²SCAN+rVV10 by our DFT code.", "cubic_cell_side_angstrom": 11.56, "positions_angstrom": {"La": [[0.53, 0.85, 4.95], [11.48, 10.57, 10.16], [1.12, 5.31, 9.91], [10.38, 4.3, 6.91], [7.83, 10.2, 1.62], [3.65, 5.59, 4.43], [9.17, 2.17, 2.85], [0.76, 7.37, 6.29], [5.48, 4.63, 9.72], [2.72, 1.57, 10.62], [4.92, 8.96, 9.55], [6.74, 1.02, 8.26], [5.19, 0.83, 4.14], [5.18, 7.67, 1.66]], "O": [[10.29, 5.7, 0.12], [4.82, 10.46, 5.26], [10.09, 4.75, 9.26], [4.05, 3.03, 6.08], [3.31, 10.99, 0.53], [5.05, 6.85, 8.26], [0.58, 9.25, 7.97], [1.09, 0.57, 8.82], [7.38, 8.2, 9.67], [7.58, 7.87, 0.77], [1.1, 3.02, 9.53], [8.91, 8.58, 7.52], [2.4, 9.97, 9.81], [1.65, 2.44, 7.01], [3.27, 5.09, 8.87], [9.83, 7.41, 9.74], [1.85, 4.02, 3.51], [5.91, 4.52, 5.17], [9.8, 0.76, 5.1], [0.66, 0.63, 0.02], [11.03, 7.55, 1.83], [10.55, 2.48, 1.06], [3.54, 8.37, 0.1], [6.82, 8.82, 3.17], [7.62, 1.16, 1.0], [5.13, 1.11, 0.05], [2.52, 7.59, 8.72], [7.72, 0.08, 3.74], [5.7, 10.85, 8.73], [2.58, 1.44, 3.86], [9.28, 10.07, 9.67], [10.76, 2.13, 7.66], [7.42, 6.44, 4.11], [1.7, 2.37, 1.44], [3.84, 3.77, 11.44], [6.84, 2.44, 10.2], [5.82, 10.01, 0.09], [7.81, 10.91, 6.46], [7.93, 5.77, 10.51], [0.48, 9.49, 3.23], [6.15, 3.42, 0.96], [6.39, 1.9, 5.9], [5.37, 11.22, 2.26], [11.15, 5.02, 2.51], [0.35, 5.9, 7.77], [7.88, 3.86, 3.54], [6.12, 3.65, 7.76], [8.42, 4.85, 5.99], [5.64, 6.77, 10.99], [5.0, 7.37, 4.18], [2.19, 10.08, 4.97], [2.08, 7.53, 4.17], [3.91, 1.89, 8.52], [3.13, 0.51, 6.35], [4.59, 5.4, 2.01], [2.98, 9.29, 2.42], [0.21, 5.45, 5.07], [4.06, 2.95, 2.48], [1.25, 5.97, 0.58], [6.92, 8.38, 5.85], [10.16, 10.02, 1.26], [11.54, 0.78, 2.72], [1.03, 9.38, 0.64], [9.16, 9.64, 5.01], [3.22, 9.56, 7.32], [3.0, 6.33, 6.49], [11.1, 3.06, 4.36]], "Si": [[6.55, 7.79, 4.37], [3.44, 10.5, 6.01], [9.55, 5.84, 10.26], [7.19, 7.17, 10.96], [11.39, 6.06, 1.28], [4.63, 3.97, 1.28], [5.7, 3.32, 6.27], [0.64, 2.03, 8.32], [6.57, 2.02, 0.16], [8.89, 8.62, 9.16], [3.53, 6.43, 8.0], [2.49, 2.65, 2.82], [1.99, 9.04, 3.69], [0.24, 4.42, 3.86], [8.16, 9.28, 6.28], [8.64, 11.25, 5.01], [3.22, 1.99, 7.09], [2.09, 9.18, 8.47], [0.23, 1.52, 1.3], [11.36, 9.12, 1.77], [7.52, 4.92, 4.67], [4.94, 11.2, 0.74], [2.65, 9.48, 0.78]]}}, "density": {"method": "The volume that VASP's r²SCAN+rVV10 gave after the learned potential's quench.", "known_error": "It was 4% from the measured density (root mean square) in 45 oxide glasses and dense films.", "g_per_cm3": 3.94}, "thermal_conductivity": {"method": "Calculated by the harmonic theory of Allen and Feldman, in r²SCAN+rVV10 without spin, by our plane-wave PAW DFT code. That relaxed the cell's atoms again at its volume, to 0.003 eV/Å, and found its force constants by perturbation theory, at 500 eV and Γ. They were interpolated to 4×4×4 wavevectors, with the long-ranged forces of the Born charges. A mode's diffusivity sums its couplings to the others by the heat flux, and we gave that sum's delta function a Gaussian's standard deviation of 1.2 meV, which is four spacings of the lower half of the modes. The modes have Bose–Einstein statistics, and the structure is frozen at every temperature. Anharmonicity, the long free paths of sound waves, any electrons' heat and a film's interfaces are left out.", "known_error": "It usually reads low, and it failed its check on films. For about 55 bulk oxide glasses at room temperature, it gave a median 0.8 of the measured value, and 0.65 to 1.1 for eight in ten. About a quarter of those were measured as diffusivities, which we multiplied by our own heat capacities. For 19 oxide and nitride films the median was 0.8 too, but that range was 0.5 to 1.6, and it predicted the changes between one laboratory's films no better than assuming none. In–Zn and In–Ga–Zn oxides read 0.45 to 0.75, and no oxide of Hf or Zr could be checked. Other temperatures are nearly unchecked, and the cold values can be much lower still, as Si₃N₄'s was at 100 K.", "cautions": ["Some of these results are doubtful; see the notes after them."], "at_300_k_w_per_m_k": 0.562, "along_x_y_and_z_at_300_k_w_per_m_k": [0.471, 0.589, 0.627], "by_temperature_w_per_m_k": {"100 K": 0.326, "150 K": 0.419, "200 K": 0.482, "250 K": 0.528, "300 K": 0.562, "400 K": 0.612, "500 K": 0.643, "600 K": 0.664}, "notes_on_the_results": {"cautions": ["In this cell, some interpolated modes away from Γ are imaginary, and are left out."]}}, "dielectric_response": {"method": "Perturbation theory in r²SCAN+rVV10 by our DFT code, on a shifted 2×2×2 mesh, with the ions' part from the harmonic modes at Γ. One soft mode can dominate that part in a cell.", "known_error": "These weren't themselves checked against measurements. In 356 oxide cells both constants were a median 2% above those of a method in VASP, whose static constant erred by about 25% against measured oxides. That one was 1.6 to 1.8 times too high for five of nine films with much La or Zr, and only 0.4 to 0.6 of the four highest measured constants, those of Nb₂O₅, SrTa₂O₆, LaLuO₃ and a bismuth borate.", "electronic_dielectric_constant": 2.9, "static_dielectric_constant": 11.9, "mean_born_charges_e": {"La": 3.92, "O": -1.91, "Si": 3.17}}, "run_times": ["r²SCAN+rVV10 relaxation, perturbation theory with a field and Allen–Feldman sums in our DFT code (104 atoms): 722 s on 16 vCPUs (AMD EPYC)."]}